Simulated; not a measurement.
{"fragment": "PH2", "formula": "PH2", "face": "MnP-type RhSi(011)", "about": "Part of a network of reactions for the thermal atomic layer deposition of RhSi on itself. The slab was cut from the crystal at rev-vdW-DF2's lattice (a = 5.570, b = 3.107, c = 6.393 Å), and is 7.0 Å thick, with its lowest 50% of atoms held and Si outermost. In rev-vdW-DF2 it had the lowest surface energy of 38 endings of 9 low-index faces that aren't polar, each in its smallest cell, at chemical potentials midway between those of the film's equilibria with its two neighbouring solids. In rev-vdW-DF2's tests of this slab with Cl, CO and an adatom, a finer k-mesh than the energies' moved an energy of adsorption by up to 0.02 eV (1.2%), and more held layers by 0.05 eV (3.8%), where the percentages are of those energies' mean size. The film is taken to be this form of the crystal, though it may grow in another, or be amorphous.", "method": "Plane-wave PAW DFT. rev-vdW-DF2 made the structures and vibrations, from starts that learned potentials proposed, and r²SCAN+rVV10, optB88-vdW and RPBE are single points on those structures. optB88-vdW is close kin to rev-vdW-DF2, so their agreement shows little, and RPBE has no dispersion, so it binds large fragments too weakly. A star marks what is adsorbed. Each fragment is alone in its cell on a clean face, where a film that grows is crowded and rough. Energies are electronic, with no zero-point energy unless they say so. The slab is Rh48Si48, with its lowest 48 atoms held, in a cell of 1.58 nm² by 22.5 Å, with a dipole correction. Its k-mesh is 2×2 shifted for structures and 2×2 shifted for energies, which are extrapolated from a Gaussian smearing of 0.2 eV. Each energy had a search for lower electronic states. rev-vdW-DF2's also tested for a magnet, and the other methods have spin only where it found one. Free molecules and solids were relaxed in rev-vdW-DF2 too, in cells and meshes of their own, and each method has one cutoff for them and the slab. Atoms count as bonded within 1.22 times the sum of their covalent radii plus 0.1 Å, and hollows of different stacking aren't told apart. Wavenumbers are with the slab held still, so by the reduced mass the stretch of a bond to one of its atoms is too low, by up to about half where that atom is much the lighter.", "search": "The learned potential PET-MAD relaxed 32 starts, which were made by docking it at random sites. It then tried 16 changes to the lowest. Another learned potential relaxed 96 more starts. DFT relaxed 4 of the proposed structures.", "known_errors": ["Against 9 binding energies of H, O and small molecules on Ru, Rh and Ir, derived from measurements, the mean absolute error was 0.33 eV (29% of the mean size) in rev-vdW-DF2, 0.49 (43%) in r²SCAN+rVV10, 0.33 (29%) in optB88-vdW and 0.29 (25%) in RPBE. In rev-vdW-DF2, all of them were too strong. RPBE's error is mostly that of NH₃ and two alkanes, which it binds too weakly or not at all. In rev-vdW-DF2, 7 differences between them of over 0.2 eV (0.61 on average) were 25% off, and 100% had the right sign. So rev-vdW-DF2 missed our pass mark (0.2 eV and 25%, with differences under 50% off and 85% right in sign). Trends between faces are barely tested. No measured case had a halogen, a precursor or a large ligand, or was on Mo or a compound.", "A random 75 early fragments were searched again, about three times as hard and from another seed. In rev-vdW-DF2 that found a state over 0.1 eV lower (3% of a mean formation energy) in 6 of them, by at most 0.8 eV. The larger ones among them had had about 50 to 65 starts on PET-MAD, where later ones have 112."], "formation_energy_eV": {"reaction": "PH3(g) → PH2* + 0.5 H2(g)", "rev-vdW-DF2": -1.14, "r²SCAN+rVV10": -1.23, "optB88-vdW": -1.07, "RPBE": -0.58, "range": "0.65 eV, 65% of their mean size (0.16 eV without RPBE)", "signs": "agree"}, "in_rev-vdW-DF2": {"bonded": "P to 2 Rh", "bonds_to_the_slab_Å": {"P1–Rh(s)": [2.3, 2.34]}, "own_bonds_Å": {"P1–H2": 1.43, "P1–H3": 1.42}, "bader_charge_e": 0.07, "bader_charges_e": {"P1": 0.97, "H2": -0.45, "H3": -0.45}, "work_function_eV": {"clean": 4.84, "with_it": 4.63}, "d_band_centre_of_the_bonded_atoms_when_clean_eV": -2.06, "largest_move_of_a_slab_atom_Å": 0.18, "wavenumbers_cm-1": "93 229 294 460 492 603 1045 2274 2327", "poses_and_their_eV_above_it_on_the_structures_mesh": [["P to 2 Rh", 0.0], ["P to 1 Rh and 1 Si", 0.17], ["P to 1 Rh and 1 Si", 0.28], ["P to 1 Si", 0.43]], "structure_Å": "P1 0.00 0.00 1.33; H2 -0.25 -1.20 2.06; H3 0.65 0.78 2.33; Rh(s) 1.27 -0.26 -0.62; Rh(s) -1.33 0.75 -0.38"}, "run_times": ["a search for a fragment's poses with the learned potential PET-MAD (99 atoms): 154 s on 16 vCPUs (AMD EPYC).", "relaxations with a learned potential, and not DFT (99 atoms): 15 s on one shared H100.", "rev-vdW-DF2 relaxation of a slab, 5 runs (96 to 99 atoms): 34 to 135 s each on 16 vCPUs (AMD EPYC).", "rev-vdW-DF2 single point on a slab, with a search for lower electronic states, 3 runs (96 to 99 atoms): 20 to 310 s each on 16 vCPUs (AMD EPYC).", "r²SCAN+rVV10 single point on a slab, with a search for lower electronic states, 2 runs (96 to 99 atoms): 98 to 117 s each on 16 vCPUs (AMD EPYC).", "optB88-vdW single point on a slab, with a search for lower electronic states, 2 runs (96 to 99 atoms): 34 to 66 s each on 16 vCPUs (AMD EPYC, Intel Xeon).", "RPBE single point on a slab, with a search for lower electronic states, 2 runs (96 to 99 atoms): 19 to 23 s each on 16 vCPUs (AMD EPYC).", "rev-vdW-DF2 force constants of an adsorbate by finite differences in the DFT code (99 atoms): 514 s on 16 vCPUs (AMD EPYC)."]}